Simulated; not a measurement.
{"formula": "ZrS2", "space_group": "P-3m1", "property": "the optical frequencies, with the atoms that move in each", "method": {"name": "lattice dynamics at Γ, starting from the crystal as relaxed in r²SCAN", "program": "our DFT code", "run_in": "r²SCAN", "as_run": ["Our DFT code calculated the vibrations at Γ by perturbation theory in r²SCAN, for the relaxed crystal."], "in_general": "The harmonic frequencies at the zone centre of the primitive cell are calculated in the ground state's own method and magnetic order, for a metal or an insulator. They leave out the longitudinal shift, anharmonicity and the rest of the zone, so they can't show that a crystal is stable. Against 15 or more crystals' measurements, r²SCAN's and HSE06's highest frequency was typically 2 or 3% off, more if soft. Our DFT code gives the force constants, or VASP the forces on displaced atoms, from which our own scripts take them. The scripts impose the crystal's symmetry and the acoustic sum rule, and find the modes."}, "notes": ["Our DFT code calculated the vibrations at Γ by perturbation theory in r²SCAN, for the relaxed crystal."], "values": {"lowest_optical_vibration_at_Γ_in_cm⁻¹": 158, "highest_vibration_at_Γ_without_the_longitudinal_shift_in_cm⁻¹": 327}, "structure": {"cell": {"a": 3.691, "c": 6.098}, "sites": [["Zr", "1a", 0, 0, 0], ["S", "2d", "1/3", "2/3", 0.2356]], "relaxed_in": "r²SCAN", "starting_structure": "a calculated one from the Materials Project"}, "notes_on_the_results": {"notes": ["Optical vibrations at Γ in cm⁻¹, each with the element that has the largest share of its kinetic energy: 158 (×2, 59% S), 253 (×2, 100% S), 316 (100% S), 327 (59% S). In a polar crystal these are the transverse frequencies.", "Each element's frequency in cm⁻¹, if one of its atoms moved in every primitive cell, all in step, with the other atoms held, as a root mean square over sites and directions: Zr 147 and S 231. That leaves out the forces between an atom and its own copies, the nearest 3.7 Å away, so an atom that moved alone could be far faster. The root mean square of all the frequencies at Γ, with the three acoustic ones as zero, is 207 cm⁻¹."]}, "run_times": {"this_calculation": ["Our DFT code, r²SCAN DFPT Γ-point phonons with their ground state (3 atoms, 243 k-points): 23 s on 4 vCPUs (Intel Xeon)."]}}